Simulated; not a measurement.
{"material": "amorphous In₈₀W₂₀ oxide", "nominal_atomic_percent": {"In": 28.57, "O": 64.29, "W": 7.14}, "how_its_cells_were_made": "The learned potential PET-MAD-S 1.6 cooled 6 melts of about 98 atoms (starting temperature 3100 to 3600 K) at 69 to 210 K/ps, with its pressure corrected to DFT's, to 45% of their starting temperature, and then to 300 K in a few ps. VASP, in r²SCAN+rVV10 without spin, then relaxed each glass's atoms and volume at 0 K. Springs kept the hot anions from pairing. So fast a quench leaves more disorder than a real glass has, and the composition may really crystallise or unmix.", "cell": "Number 4 of 6. One cell's values scatter about the glass's.", "atoms_in_the_cell": {"In": 28, "O": 63, "W": 7}, "structure": {"method": "A learned potential's quench, last relaxed in r²SCAN+rVV10 by our DFT code.", "cubic_cell_side_angstrom": 10.956, "positions_angstrom": {"In": [[0.58, 8.08, 7.78], [7.13, 0.56, 1.21], [9.92, 5.26, 1.32], [7.73, 3.81, 6.26], [10.0, 2.35, 3.27], [4.37, 8.61, 7.02], [8.54, 9.16, 6.57], [9.1, 9.86, 3.34], [1.54, 2.11, 0.61], [1.32, 4.58, 6.36], [1.75, 4.76, 2.66], [4.21, 1.82, 2.46], [1.44, 10.34, 2.96], [6.43, 6.82, 5.11], [7.08, 7.86, 1.55], [4.94, 9.43, 3.82], [9.21, 5.47, 8.52], [4.54, 4.89, 0.89], [2.35, 7.37, 4.87], [9.54, 2.45, 9.65], [4.37, 5.27, 8.25], [10.63, 8.41, 0.29], [6.51, 3.02, 9.73], [10.27, 0.82, 6.02], [4.39, 4.29, 5.14], [7.17, 1.27, 4.43], [0.5, 0.16, 8.83], [9.81, 6.36, 4.77]], "O": [[8.41, 10.78, 5.23], [8.8, 5.59, 6.48], [1.28, 2.69, 5.42], [5.68, 0.41, 3.16], [6.68, 3.3, 4.29], [7.83, 1.9, 10.76], [2.36, 8.42, 6.74], [7.23, 5.91, 9.41], [5.44, 1.33, 9.01], [3.25, 6.24, 2.22], [6.53, 5.76, 1.41], [0.16, 4.38, 8.08], [6.71, 8.07, 6.87], [10.9, 0.51, 4.03], [5.82, 3.28, 1.81], [4.9, 4.18, 9.91], [9.95, 4.41, 10.33], [1.73, 8.22, 0.86], [2.48, 5.26, 4.59], [3.11, 3.49, 1.58], [6.81, 8.38, 3.7], [10.89, 5.7, 3.15], [8.43, 1.08, 2.76], [2.76, 8.69, 3.26], [7.91, 5.75, 3.92], [8.04, 3.54, 8.39], [3.74, 2.48, 4.39], [4.96, 8.62, 1.83], [8.57, 3.9, 2.27], [2.83, 0.02, 4.6], [1.81, 3.49, 9.99], [3.7, 9.44, 10.77], [9.4, 8.34, 4.8], [8.61, 7.99, 8.45], [0.59, 9.24, 9.58], [2.52, 0.73, 1.81], [2.39, 5.96, 8.9], [4.47, 7.71, 5.14], [10.9, 1.21, 10.61], [7.99, 9.71, 1.49], [5.4, 5.4, 3.69], [4.01, 1.48, 6.84], [1.53, 0.59, 6.96], [3.27, 4.19, 6.94], [10.73, 9.49, 2.09], [7.29, 10.59, 7.87], [0.59, 6.58, 6.05], [6.61, 1.9, 6.48], [10.04, 1.42, 7.97], [10.47, 9.79, 7.08], [1.01, 5.59, 0.52], [4.08, 6.75, 10.88], [5.89, 5.07, 6.48], [5.09, 0.79, 0.5], [2.62, 0.84, 9.83], [5.03, 7.22, 8.43], [5.35, 10.33, 5.94], [6.6, 8.52, 10.33], [9.1, 7.14, 0.93], [9.17, 2.58, 5.2], [4.58, 10.17, 8.41], [10.8, 6.69, 9.25], [0.36, 3.23, 2.01]], "W": [[5.85, 0.49, 7.33], [1.06, 5.08, 9.7], [2.62, 1.4, 5.74], [3.4, 7.79, 1.21], [6.89, 7.56, 8.88], [6.9, 4.52, 2.83], [4.15, 0.02, 10.07]]}}, "density": {"method": "The volume that VASP's r²SCAN+rVV10 gave after the learned potential's quench.", "known_error": "It was 4% from the measured density (root mean square) in 45 oxide glasses and dense films.", "g_per_cm3": 6.96}, "thermal_conductivity": {"method": "Calculated by the harmonic theory of Allen and Feldman, in r²SCAN+rVV10 without spin, by our plane-wave PAW DFT code. That relaxed the cell's atoms again at its volume, to 0.003 eV/Å, and found its force constants by perturbation theory, at 500 eV and Γ. They were interpolated to 4×4×4 wavevectors, with the long-ranged forces of the Born charges. A mode's diffusivity sums its couplings to the others by the heat flux, and we gave that sum's delta function a Gaussian's standard deviation of 1 meV, which is four spacings of the lower half of the modes. The modes have Bose–Einstein statistics, and the structure is frozen at every temperature. Anharmonicity, the long free paths of sound waves, any electrons' heat and a film's interfaces are left out.", "known_error": "It usually reads low, and it failed its check on films. For about 55 bulk oxide glasses at room temperature, it gave a median 0.8 of the measured value, and 0.65 to 1.1 for eight in ten. About a quarter of those were measured as diffusivities, which we multiplied by our own heat capacities. For 19 oxide and nitride films the median was 0.8 too, but that range was 0.5 to 1.6, and it predicted the changes between one laboratory's films no better than assuming none. In–Zn and In–Ga–Zn oxides read 0.45 to 0.75, and no oxide of Hf or Zr could be checked. Other temperatures are nearly unchecked, and the cold values can be much lower still, as Si₃N₄'s was at 100 K.", "at_300_k_w_per_m_k": 0.678, "along_x_y_and_z_at_300_k_w_per_m_k": [0.682, 0.678, 0.675], "by_temperature_w_per_m_k": {"100 K": 0.399, "150 K": 0.512, "200 K": 0.589, "250 K": 0.641, "300 K": 0.678, "400 K": 0.724, "500 K": 0.749, "600 K": 0.763}}, "dielectric_response": {"method": "Perturbation theory in r²SCAN+rVV10 by our DFT code, on a shifted 2×2×2 mesh, with the ions' part from the harmonic modes at Γ. One soft mode can dominate that part in a cell.", "known_error": "These weren't themselves checked against measurements. In 356 oxide cells both constants were a median 2% above those of a method in VASP, whose static constant erred by about 25% against measured oxides. That one was 1.6 to 1.8 times too high for five of nine films with much La or Zr, and only 0.4 to 0.6 of the four highest measured constants, those of Nb₂O₅, SrTa₂O₆, LaLuO₃ and a bismuth borate.", "electronic_dielectric_constant": 4.38, "static_dielectric_constant": 16.6, "mean_born_charges_e": {"In": 3.38, "O": -2.15, "W": 5.79}}, "notes_on_the_results": {"remarks": ["1 of the 6 melts showed Bragg peaks at first, and ended amorphous only when cooled again, faster."]}, "run_times": ["r²SCAN+rVV10 relaxation, perturbation theory with a field and Allen–Feldman sums in our DFT code (98 atoms): 534 s on 16 vCPUs (AMD EPYC)."]}